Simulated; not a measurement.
{"formula": "Mg2Co5ZnB2", "space_group": "P4/mbm", "property": "Bader charges", "method": {"name": "r²SCAN, with Bader's analysis of the density", "program": "our DFT code", "known_error": "In our tests on over 100 crystals, our DFT code's and VASP's mean charges of an element differed by 0.01 e in the median, and by about 0.3 e at most, in perchlorates, where our DFT code's match a calculation with all the electrons."}, "notes": ["Sites are numbered by element in the order of the structure's list, and are given only where an element's atoms differ by 0.05 e or more.", "A range is over the atoms of one site, which the magnetic order or its distortion makes unlike.", "A Bader charge is not an oxidation state: in a salt it's usually smaller, and in an alloy it also counts how the atoms share the space.", "Our own script averages the atoms' charges, and gives any maximum of the density on a bond between two like atoms of a non-metal or metalloid to those atoms.", "Electrons between the atoms, as in an electride, count as an atom's unless the density has a maximum there.", "The remaining notes are on the crystal's structure and ground state.", "r²SCAN puts the magnetic metals Cr, Fe and Co too low in energy beside many of their compounds, so one that has been made can seem unstable, most of all where that element is among its competing phases.", "r²SCAN can give a metal moments that are too large, or that the real one lacks, and can choose the wrong order."], "caution": "The crystal's structure or ground state is in some doubt; see the notes after the results.", "structure": {"cell": {"a": 8.774, "c": 2.799}, "sites": [["Mg", "4g", 0.1764, 0.6764, 0], ["Co", "2c", 0, 0.5, 0.5], ["Co", "8j", 0.0684, 0.2221, 0.5], ["Zn", "2a", 0, 0, 0], ["B", "4g", 0.3782, 0.8782, 0]], "relaxed_in": "r²SCAN", "starting_structure": "a calculated one from the Alexandria database"}, "values": {"mean_charges_e": {"Mg": 1.61, "Co": -0.41, "Zn": -0.09, "B": -0.53}, "charges_of_unlike_sites_e": {"Co1": -0.36, "Co2": {"from": -0.46, "to": -0.38}}, "mean_basin_volumes_Å3": {"Mg": 5.0, "Co": 13.6, "Zn": 12.7, "B": 8.5}}, "ground_state": {"method": "r²SCAN", "program": "our DFT code", "energy_above_hull_meV_per_atom": 52, "magnetic_order": "ferrimagnetic", "kind_of_order_is_decided_in_this_method": false}, "notes_on_the_results": {"notes": ["The remaining notes are on the crystal's structure and ground state.", "The magnetic order is undecided, since the lowest states are too close to rank with confidence.", "In its magnetic order, a distortion strains the crystal by up to 1.7% and shifts atoms by up to 0.10 Å, which is averaged out in the structure that is given."]}, "run_times": {"this_property": ["Our DFT code, r²SCAN single point with Bader charges (20 atoms, 384 k-points, spin-polarised): 2.2 min on 16 vCPUs (AMD EPYC)."]}}